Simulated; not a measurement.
{"formula": "Sc2Mn4Si3C3", "space_group": "C2/c", "property": "relaxed structure and formation energy", "method": {"name": "r²SCAN", "program": "dft", "known_error": "On magnetic metals in our tests, it missed measured formation enthalpies by 0.08 eV per atom and volumes by 2% on average. Its competing phases and elements may have used any of our builds. Put on one zero, their energies agreed within 0.13 meV per atom in nine of ten, but about one magnetic run in fifty ended in another state."}, "notes": ["A learned potential took the relaxation's first steps, and DFT finished it. No distortion of lower symmetry was looked for, except any that an order of spins or orbitals brings, so the crystal may be unstable against one.", "The hull is built from a list of measured and predicted phases of these elements, in the same method. Most of those were relaxed by a learned potential and then loosely by DFT, which in a few left the potential's cell as it was.", "In our tests the cohesive energies of 22 transition metals missed by 0.4 eV per atom on average, and a compound carries its elements' errors in proportion.", "The states at the Fermi level are averaged over about 0.1 eV.", "A label such as Mn1 counts that element's sites, in the structure's order.", "Our list of phases has no other structure of this formula, so none was compared.", "r²SCAN can give a metal moments that are too large, or that the real one lacks, and can choose the wrong order."], "caution": "Some of these results are doubtful; see the notes after them.", "values": {"formation_energy_eV_per_atom": -0.378, "energy_above_hull_meV_per_atom": 83, "cohesive_energy_eV_per_atom": 5.2, "band_gap_eV": 0.0, "states_at_fermi_level_per_eV_per_atom": 0.32, "unenhanced_sommerfeld_coefficient_mJ_per_K2_per_mol_of_atoms": 0.75, "density_g_per_cm3": 5.07, "volume_Å3_per_atom": 11.74, "magnetic_order": "ferrimagnetic", "kind_of_order_is_decided_in_this_method": false, "net_moment_μB_per_formula_unit": 0.02, "dimensions_of_bonding": 3, "is_polar": false, "nearest_neighbours_Å": {"Mn–C": 1.97, "Sc–C": 2.23, "Mn–Si": 2.53}, "neighbours": {"Sc": "3 C (1 at 2.23 and 2 at 2.28 Å), 8 Mn at 2.94 to 3.01 Å, 6 Si at 2.97 to 3.12 Å and 2 Sc at 3.32 and 3.36 Å", "Mn1 and Mn2": "3 C at 1.97 to 1.99 Å, 3 Si at 2.53 to 2.56 Å, 5 Mn at 2.68 to 2.98 Å and 4 Sc at 2.94 to 3.01 Å", "Si1 and Si2": "4 Mn at 2.53 to 2.56 Å, 4 Si at 2.56 to 2.57 Å and 4 Sc at 2.97 to 3.12 Å", "C1 and C2": "4 Mn at 1.97 to 1.99 Å and 2 Sc at 2.23 to 2.28 Å [CMn₄Sc₂ octahedron, angles 86 to 98°]"}, "lowest_mixture_of_other_formulas": [{"formula": "Mn5Si3", "space_group": "P6_3/mcm", "share_of_atoms": 0.403, "formation_energy_eV_per_atom": -0.378, "structure_is_from": "the Materials Project"}, {"formula": "Sc3MnC4", "space_group": "Immm", "share_of_atoms": 0.341, "formation_energy_eV_per_atom": -0.554, "structure_is_by_analogy": true}, {"formula": "Sc2Mn2Si2C", "space_group": "C2/m", "share_of_atoms": 0.136, "formation_energy_eV_per_atom": -0.615, "structure_is_from": "OQMD"}, {"formula": "SiC", "space_group": "P6_3mc", "share_of_atoms": 0.12, "formation_energy_eV_per_atom": -0.3, "structure_is_from": "the Materials Project"}], "energy_above_that_mixture_meV_per_atom": 83}, "structure": {"cell": {"a": 8.829, "b": 5.136, "c": 12.788, "beta": 103.64}, "sites": [["Sc", "8f", 0.0441, 0.0835, 0.8838], ["Mn", "8f", 0.1097, 0.4101, 0.0833], ["Mn", "8f", 0.2259, 0.4177, 0.417], ["Si", "4e", 0, 0.4307, 0.25], ["Si", "8f", 0.2425, 0.1583, 0.25], ["C", "4c", 0.25, 0.25, 0], ["C", "8f", 0.0869, 0.2611, 0.5]], "relaxed_in": "r²SCAN", "before_relaxation": {"source": "a calculated one from the Open Quantum Materials Database", "space_group": "C2/c", "cell": {"a": 8.773, "b": 5.077, "c": 12.471, "beta": 103.67}, "sites": [["Sc", "8f", 0.0432, 0.083, 0.8803], ["Mn", "8f", 0.109, 0.4082, 0.0789], ["Mn", "8f", 0.2291, 0.4189, 0.4211], ["Si", "4e", 0, 0.4273, 0.25], ["Si", "8f", 0.2419, 0.1564, 0.2496], ["C", "4c", 0.25, 0.25, 0], ["C", "8f", 0.0868, 0.2613, 0.4996]]}}, "notes_on_the_results": {"notes": ["Another order lies about as low in the rougher runs, and the net moment is small, so the kind of order isn't decided.", "Through its 3 C, Sc shares edges with 1 Sc and 2 Mn, and corners with 1 Sc (Sc–C–Sc 180°) and 8 Mn. Through its 3 C, each Mn shares edges with 1 Sc and 2 Mn, and corners with 4 Sc and 5 Mn (Mn–C–Mn 94 to 180°). That count leaves out Si.", "The formation energy is relative to hcp Sc (ferromagnetic in r²SCAN, unlike the real metal; the moments lower that metal by about 40 meV per Sc atom), antiferromagnetic δ-Mn (lower in r²SCAN than its usual form), diamond Si and graphite.", "Its opposed Mn moments are equal, as in an antiferromagnet, and it counts as ferrimagnetic only because no symmetry relates their sites."]}, "run_times": {"relaxation_and_ground_state": ["The learned potential PET-OMat, first guess at the structure, which DFT may not use (24 atoms): 13 s on 4 vCPUs (AMD EPYC).", "r²SCAN single point (24 atoms, 36 k-points, spin-polarised): 48 s on 4 vCPUs (Intel Xeon).", "r²SCAN single point, 62 runs: from 10 s (24 atoms, 120 k-points, spin-polarised, light settings) to 89 s (24 atoms, 300 k-points, spin-polarised) on 16 vCPUs, summing to 38 min.", "r²SCAN relaxation, 5 runs (24 atoms, 6 steps): from 24 s (144 k-points) to 87 s (180 k-points, spin-polarised) on 16 vCPUs, summing to 4.4 min.", "r²SCAN single point with band energies (24 atoms, 300 k-points, bands at 233 k-points, spin-polarised): 85 s on 16 vCPUs (AMD EPYC).", "Together these used 12 vCPU-hours."]}}